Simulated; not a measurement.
{"fragment": "SiBrI3", "formula": "SiBrI3", "face": "C54-TiSi₂(111)", "about": "Part of a network of reactions for the thermal atomic layer deposition of TiSi2 on itself. The slab was cut from the crystal at rev-vdW-DF2's lattice (a = 4.805, b = 8.267, c = 8.541 Å), and is 6.9 Å thick, with its lowest 42% of atoms held and Si outermost. In rev-vdW-DF2 it had the lowest surface energy of 26 endings of 9 low-index faces that aren't polar, each in its smallest cell, at chemical potentials midway between those of the film's equilibria with its two neighbouring solids. In rev-vdW-DF2's tests of this slab with Cl, CO and an adatom, a finer k-mesh than the energies' moved an energy of adsorption by up to 0.01 eV (1.1%), a wider cell (where the site was the same) by 0.006 eV (0.5%), and more held layers by 0.04 eV (3.5%), where the percentages are of those energies' mean size. The film is taken to be this form of the crystal, though it may grow in another, or be amorphous.", "method": "Plane-wave PAW DFT. rev-vdW-DF2 made the structures and vibrations, from starts that learned potentials proposed, and r²SCAN+rVV10, optB88-vdW and RPBE are single points on those structures. optB88-vdW is close kin to rev-vdW-DF2, so their agreement shows little, and RPBE has no dispersion, so it binds large fragments too weakly. A star marks what is adsorbed. Each fragment is alone in its cell on a clean face, where a film that grows is crowded and rough. Energies are electronic, with no zero-point energy unless they say so. The slab is Ti24Si48, with its lowest 30 atoms held, in a cell of 1.36 nm² by 25 Å, with a dipole correction. Its k-mesh is 2×2 shifted for structures and 3×3 for energies, which are extrapolated from a Gaussian smearing of 0.2 eV. Each energy had a search for lower electronic states. rev-vdW-DF2's also tested for a magnet, and the other methods have spin only where it found one. Free molecules and solids were relaxed in rev-vdW-DF2 too, in cells and meshes of their own, and each method has one cutoff for them and the slab. Atoms count as bonded within 1.22 times the sum of their covalent radii plus 0.1 Å, and hollows of different stacking aren't told apart. Wavenumbers are with the slab held still, so by the reduced mass the stretch of a bond to one of its atoms is too low, by up to about half where that atom is much the lighter.", "search": "The learned potential PET-MAD relaxed 112 starts, which were made by bringing the free molecule down onto the face, so a form that lies behind a barrier isn't among them. It then tried 96 changes to the lowest. Another learned potential relaxed 144 more starts. DFT relaxed 5 of the proposed structures.", "known_errors": ["Against 9 binding energies of H, O and small molecules on Ru, Rh and Ir, derived from measurements, the mean absolute error was 0.33 eV (29% of the mean size) in rev-vdW-DF2, 0.49 (43%) in r²SCAN+rVV10, 0.33 (29%) in optB88-vdW and 0.29 (25%) in RPBE. In rev-vdW-DF2, all of them were too strong. RPBE's error is mostly that of NH₃ and two alkanes, which it binds too weakly or not at all. In rev-vdW-DF2, 7 differences between them of over 0.2 eV (0.61 on average) were 25% off, and 100% had the right sign. So rev-vdW-DF2 missed our pass mark (0.2 eV and 25%, with differences under 50% off and 85% right in sign). Trends between faces are barely tested. No measured case had a halogen, a precursor or a large ligand, or was on Mo or a compound.", "A random 75 early fragments were searched again, about three times as hard and from another seed. In rev-vdW-DF2 that found a state over 0.1 eV lower (3% of a mean formation energy) in 6 of them, by at most 0.8 eV. The larger ones among them had had about 50 to 65 starts on PET-MAD, where later ones have 112."], "adsorption_energy_eV": {"reaction": "SiBrI3(g) → SiBrI3*", "rev-vdW-DF2": -0.76, "r²SCAN+rVV10": -0.7, "optB88-vdW": -0.84, "RPBE": 0.38, "range": "1.22 eV, 182% of their mean size (0.14 eV without RPBE)", "signs": "differ, but only by RPBE's"}, "formation_energy_eV": {"reaction": "HBr(g) + SiH4(g) + 3 HI(g) → SiBrI3* + 4 H2(g)", "rev-vdW-DF2": -3.5, "r²SCAN+rVV10": -3.54, "optB88-vdW": -3.66, "RPBE": -2.01, "range": "1.65 eV, 52% of their mean size (0.16 eV without RPBE)", "signs": "agree"}, "desorption": {"about": "Whole, by detailed balance with an ideal gas, assuming that every collision sticks with no barrier, on 15 sites a nm². It may react sooner. The adsorbate's atoms vibrate harmonically on a rigid slab, with imaginary modes and those under 50 cm⁻¹ raised to that, which understates the entropy of what is loosely bound.", "°C": [200, 300, 400], "rev-vdW-DF2_zero_point_change_on_adsorbing_eV": 0.01, "free_energy_of_adsorption_at_10_Pa_eV": {"rev-vdW-DF2": [0.61, 0.88, 1.14], "r²SCAN+rVV10": [0.66, 0.93, 1.2], "optB88-vdW": [0.52, 0.79, 1.06]}, "log10_rate_constant_per_s": {"rev-vdW-DF2": [10.0, 11.2, 12.0], "r²SCAN+rVV10": [10.6, 11.7, 12.5], "optB88-vdW": [9.1, 10.5, 11.4], "range": [1.5, 1.2, 1.1]}, "unbound_at_this_structure_or_too_weakly_bound_for_a_rate_in": ["RPBE"]}, "in_rev-vdW-DF2": {"bonded": "I to 1 Ti", "bonds_to_the_slab_Å": {"I3–Ti(s)": [3.06]}, "own_bonds_Å": {"Br1–Si2": 2.23, "Si2–I3": 2.56, "Si2–I4": 2.46, "Si2–I5": 2.46}, "bader_charge_e": -0.1, "bader_charges_e": {"Br1": -0.61, "Si2": 1.6, "I3": -0.31, "I4": -0.39, "I5": -0.39}, "work_function_eV": {"clean": 4.68, "with_it": 4.53}, "d_band_centre_of_the_bonded_atoms_when_clean_eV": 1.13, "largest_move_of_a_slab_atom_Å": 0.13, "wavenumbers_cm-1": "11 15 18 31 34 41 63 67 82 87 95 140 332 375 429", "poses_and_their_eV_above_it_on_the_structures_mesh": [["I to 1 Ti", 0.0], ["I to 1 Si and 1 Ti", 0.08], ["no bond to the slab", 0.1], ["I to 1 Ti", 0.12], ["no bond to the slab", 0.13]], "structure_Å": "Br1 0.00 0.00 5.68; Si2 -0.48 0.54 3.57; I3 1.19 -0.68 2.06; I4 -2.76 -0.15 2.95; I5 -0.23 2.97 3.24; Ti(s) 0.46 -0.25 -0.89"}, "run_times": ["a search for a fragment's poses with the learned potential PET-MAD (77 atoms): 347 s on 16 vCPUs (AMD EPYC).", "relaxations with a learned potential, and not DFT (77 atoms): 24 s on one shared H100.", "rev-vdW-DF2 relaxation of a slab, 6 runs (72 to 77 atoms): 25 to 329 s each on 16 vCPUs (AMD EPYC, Intel Xeon).", "rev-vdW-DF2 single point on a slab, with a search for lower electronic states, 4 runs (72 to 77 atoms): 14 to 2,035 s each on 16 vCPUs (AMD EPYC, Intel Xeon).", "r²SCAN+rVV10 single point on a slab, with a search for lower electronic states, 2 runs (72 to 77 atoms): 85 to 215 s each on 16 vCPUs (AMD EPYC, Intel Xeon).", "optB88-vdW single point on a slab, with a search for lower electronic states, 2 runs (72 to 77 atoms): 27 to 47 s each on 16 vCPUs (AMD EPYC).", "RPBE single point on a slab, with a search for lower electronic states, 2 runs (72 to 77 atoms): 19 to 28 s each on 16 vCPUs (AMD EPYC).", "rev-vdW-DF2 force constants of an adsorbate by finite differences in the DFT code (77 atoms): 566 s on 16 vCPUs (Intel Xeon)."]}